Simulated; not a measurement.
{"formula": "Pd14ZnBi", "space_group": "P4/mmm", "property": "orbital make-up of the electronic states", "method": {"name": "r²SCAN, with Löwdin's projections of the states", "program": "our DFT code", "known_error": "In our tests on 61 crystals, our DFT code and VASP agreed within 0.05 eV on a centre and 1 point on a share nine times in ten, but another choice of orbitals often changes a share by 10 to 60% of itself, and typically moves a centre by 0.1 eV, or by 0.3 for an early metal's d and 0.7 for a metal's p."}, "notes": ["Our DFT code projects the states on free atoms' orbitals, made orthogonal by Löwdin's method, and our own script averages over energy, so counts and shares are approximate.", "A shell's centre is the mean energy of the middle 80% of its filled states, over all its element's atoms, and its marks are the means around their 10% and 90% points. Its count includes its share of the bonds, so a formally empty shell has one too.", "In our tests against measurement (in arXiv:1505.05245 and arXiv:2007.11150), r²SCAN put the d states of Zn and Cd 1.6 to 3.2 eV too high.", "Energies are from the Fermi level, and states are counted down to −12 eV, or −17 for Zn 3d, Bi 6s and Bi 6p. A shell may have gaps between its marks, so its centre is a mean and needn't be a level. Weight in a distant band can pull a mark far out, and the centre too.", "Densities of states are of both spins, and are converged to about 5%, except beside narrow peaks and in dips. Those at the Fermi level are averaged over about 0.1 eV, so beside a steep edge they take in its tail.", "The rest of the states lies in shells that aren't named, such as most elements' outer s, or in no orbital, as between the atoms. Most metals' empty p shells aren't projected on, so their neighbours' counts and shares take in part of that weight.", "These states are calculated without spin–orbit coupling, which would split Bi 6p."], "structure": {"cell": {"a": 5.644, "c": 7.713}, "sites": [["Pd", "1a", 0, 0, 0], ["Pd", "1c", 0.5, 0.5, 0], ["Pd", "2e", 0, 0.5, 0.5], ["Pd", "2f", 0, 0.5, 0], ["Pd", "8r", 0.2456, 0.2456, 0.2497], ["Zn", "1b", 0, 0, 0.5], ["Bi", "1d", 0.5, 0.5, 0.5]], "relaxed_in": "r²SCAN", "starting_structure": "a calculated one from the Alexandria database"}, "values": {"filled_shells": {"Pd 4d": {"electrons_per_atom": 9.3, "centre_eV": -2.48, "lower_mark_eV": -4.4, "upper_mark_eV": -0.5}, "Zn 3d": {"electrons_per_atom": 10.0, "centre_eV": -6.94, "lower_mark_eV": -7.0, "upper_mark_eV": -6.5}, "Bi 6s": {"electrons_per_atom": 1.6, "centre_eV": -11.74, "lower_mark_eV": -12.5, "upper_mark_eV": -3.7}, "Bi 6p": {"electrons_per_atom": 2.9, "centre_eV": -4.77, "lower_mark_eV": -6.3, "upper_mark_eV": -1.6}}, "states_at_the_fermi_level_per_eV_per_atom": 1.05, "mean_states_per_eV_per_atom_in_ranges_from_the_fermi_level": {"−1.5 to 0 eV": 1.69, "−0.3 to 0 eV": 1.56, "0 to 0.3 eV": 0.7, "0 to 1.5 eV": 0.38}, "shares_at_the_fermi_level_percent": {"Pd 4d": 90, "Bi 6p": 2, "Bi 6s": 1, "the rest": 7}, "states_at_the_fermi_level_per_eV_per_atom_of_its_element": {"Pd 4d": 1.08, "Zn 3d": 0.005, "Bi 6s": 0.1, "Bi 6p": 0.3}}, "ground_state": {"method": "r²SCAN", "program": "our DFT code", "energy_above_hull_meV_per_atom": 21, "magnetic_order": "none"}, "notes_on_the_results": {"notes": ["Within 1.5 eV of the Fermi level the density of states, per eV and atom and averaged over about 0.1 eV, is highest (2.11) at the lower end of that range. Within 1.5 eV of the Fermi level it is lowest (0.21) at +1.30 eV."]}, "run_times": {"this_property": ["Our DFT code, r²SCAN single point with density of states (16 atoms, 245 k-points, 1,296-point k-mesh for the density of states): 24 s on 16 vCPUs (AMD EPYC)."]}}